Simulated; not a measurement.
{"property": "formation energy and charge levels of a defect in a 2D semiconductor or insulator", "host": "monolayer GeSe (puckered)", "formula": "GeSe", "defect": "an adatom of Li", "symbol": "Li_ad", "series": ["Adatoms on monolayer GeSe, with what is put in changing", "Monolayers with Li as an adatom, with the host changing"], "method": "Plane-wave PAW DFT in our DFT code, on a free-standing monolayer that repeats only in its plane, with no symmetry and no vibrations. r²SCAN+rVV10 made 98 rough relaxations in a cell of 48 sites at one k-point, from different sites, remade bonds, random moves and net spins, and from the lowest neutral shapes among 120 relaxations in a learned potential. The search had no starts from the learned potential PET-MAD. In 3,051 other cases its starts gave a neutral form over 0.1 eV (4% of a typical gap) below the other first starts' in 1.0%, and such a form of another defect in 2.4%. That test covered only neutral states. r²SCAN+rVV10 relaxed the lowest few at each charge in the main cell of 100 sites at Γ, and HSE06, which has no dispersion here, relaxed the lowest few of those, and each charge's shape at the next. r²SCAN+rVV10 also tried HSE06's lowest. rev-vdW-DF2 relaxed only r²SCAN+rVV10's lowest, or failing that HSE06's. Each of these three functionals has its own lattice, which is held. Forces were brought under 0.025 eV/Å. The charges from −2 to +2 were tried. The screened hybrid is a single point on HSE06's structure. It is r²SCAN with a share of exact exchange that follows the sheet's calculated screening, from 8% at short range to 100% at long range. Spin–orbit coupling is only in the values that name it, which are single points with any moment along the normal. Each listed charge's lowest state in the main cell was tested by our DFT code's search for lower electronic states. A charged cell is corrected to a lone defect by our own form of the dielectric-slab correction (after Komsa and others, Phys. Rev. X 4, 031044), with r²SCAN+rVV10's static polarisabilities and the far atoms' potentials.", "lab_check_and_known_error": "This kind missed its lab check for levels, sites and ionisation energies, and passed it for the type of doping. The levels were measured by tunnelling in Mo and W dichalcogenides on substrates, while these sheets are free, and are themselves uncertain by 0.1 to 0.35 eV. With spin–orbit shifts added, HSE06's one-electron levels missed 21 measured depths by 0.30 eV on average (14% of the gap, against a mark of 10%), mostly by being shallower, and ordered 87% of clearly different pairs rightly. Its charge transition levels missed 12 by 0.29 eV (15%), the screened hybrid's by 0.27 (14%), and both ordered only 55% rightly. HSE06 had the measured type of doping in 24 of 26 cases, and the site, shape or spin in 10 of 14, some of them measured on thicker crystals, and two hosts' ionisation energies missed by 3% on average. Before doubtful measurements were set aside those were 25 of 29, 10 of 15 and, for three hosts, 6%. No formation energy was checked against a measurement. In r²SCAN+rVV10, and mostly in Mo and W dichalcogenides, a cell about twice as large moved formation energies and levels by 0.02 eV on average (under 1% of the mean energy or gap), though a shallow carrier's can move by 0.2. In that functional VASP repeated 49 formation energies to 0.02 eV on average (0.7% of their mean size), and 99 levels to under 0.01 eV (0.3% of the gap). In 59 cases from across this kind, a search with three times the starts found an HSE06 state that was over 0.1 eV lower (4% of a typical gap) at 10 of 195 charges, by up to 0.85 eV, though at none in a Mo or W dichalcogenide.", "definitions": "A defect counts as named while its guests stay near their sites and no other atom leaves its own by most of a bond. Other defects of the same atoms, such as swaps, weren't searched in full. Charge transition levels are thermodynamic, between the lowest shapes and spins found at each charge, and include the weakly screened energy of charging a sheet in vacuum. Of the band gaps, only the screened hybrid's and G₀W₀'s have that energy too, so a level just beyond another method's edge (a negative depth) can be inside a free sheet's gap. The screened hybrid's depths can be a few tenths of an eV too large, as its gap is mostly wider than G₀W₀'s and lacks spin–orbit coupling. A substrate or a dielectric would narrow the gap, and make donors and acceptors shallower. A carrier spreads over the cell if its mean weight on the outer half of the atoms is over 60% of that on all. A charge that is only such a carrier isn't counted, and a method that doesn't hold a charge has no value for its levels. A defect that is positive at mid-gap acts as a donor, and one that is negative as an acceptor, while a neutral one may still be a deep trap. There two charges are given where a level lies within 0.1 eV, and a neutral defect's spread carrier counts as given up. The screening length is 2π times the in-plane polarisability. One-electron levels are Kohn–Sham eigenvalues above that method's valence band, aligned by the far atoms with no charge correction. They're among the ten bands on either side of the last filled one, less those that spread over the cell. Without spin or spin–orbit coupling each holds two electrons. HSE06's solid reservoirs have r²SCAN+rVV10's cells, which are scaled to its own minimum unless they hold layers, chains or molecules. In a limit that is rich in one of the host's elements, the monolayer sets the other's, and no further compound is considered. A method in which the monolayer is unstable against its elements has no such limits. Heights count from the bent sheet, and nearest atoms are in Å from the defect's middle, with z along the normal. Moments are Hirshfeld's. A small v is a vacancy.", "notes": ["Li_ad(0) ended with another shape in rev-vdW-DF2 than it started with.", "Li_ad(-1) bends or strains the whole cell, so its energy depends on the cell's size.", "At the charge +2, r²SCAN+rVV10 didn't hold a further hole at the defect.", "At the charge -2, r²SCAN+rVV10 didn't hold a further electron at the defect."], "host_values": {"lattice_constants_Å": {"HSE06": [3.798, 4.605], "r²SCAN+rVV10": [3.765, 4.633], "rev-vdW-DF2": [3.96, 4.285]}, "bonds_in_HSE06_Å": {"Ge–Se": [2.52, 2.57]}, "band_gap_eV": {"HSE06": 1.91, "screened hybrid": 2.65, "r²SCAN+rVV10": 1.61, "rev-vdW-DF2": 1.19, "r²SCAN+rVV10 with spin–orbit coupling": 1.57, "G₀W₀ from r²SCAN, on HSE06's structure": 2.65}, "valence_band_from_the_vacuum_eV": {"HSE06": -5.12, "screened hybrid": -5.51, "r²SCAN+rVV10": -4.99, "rev-vdW-DF2": -4.71, "r²SCAN+rVV10 with spin–orbit coupling": -4.97}, "static_screening_length_in_r²SCAN+rVV10_Å": 46.0, "carriers_trapped_by_the_perfect_sheet": {"about": "In the same cells and methods, the sheet with no defect was searched for a pair of holes or of electrons that traps itself, from joined atoms and broken bonds, and in HSE06 for a single carrier, from a few distortions. A positive depth means that they are lower trapped than in the band, and a negative one that the state is metastable. No barrier to trapping was calculated, and none of this was checked against a measurement.", "states": [{"carriers": "an electron", "structure_in_HSE06": "No bond is made or broken. The largest moment is 0.23 μB, on Ge.", "transition": "(0/-1)", "below_the_conduction_band_eV": {"HSE06": -0.34, "screened hybrid": 0.04}}, {"carriers": "two electrons", "structure_in_HSE06": "Of the host's atoms, these have drawn together: Ge–Ge from 3.94 to 2.61 Å, Ge–Se from 3.45 to 2.61 Å and Ge–Se from 3.45 to 2.74 Å. Of the host's atoms, these have drawn apart: Ge–Se from 2.57 to 3.12 Å, Ge–Se from 2.57 to 3.16 Å and Ge–Se from 2.57 to 3.47 Å. The sheet bends by 0.3 Å across the cell.", "transition": "(0/-2)", "below_the_conduction_band_eV": {"HSE06": -0.17, "screened hybrid": 0.22, "r²SCAN+rVV10": -0.33}}]}, "formation_energy_eV_per_formula_unit": {"HSE06": -0.36, "r²SCAN+rVV10": -0.17, "rev-vdW-DF2": -0.29}}, "formation_energy_when_neutral_eV": {"caution": "Some of these results are doubtful; see the notes after them.", "from bcc Li": {"HSE06": 0.14, "r²SCAN+rVV10": 0.08, "rev-vdW-DF2": 0.1}, "notes_on_the_results": {"caution": ["In rev-vdW-DF2 a carrier spreads over the cell, unlike in HSE06."]}}, "energy_released_as_the_free_neutral_atom_joins_the_sheet_eV": {"HSE06": 1.42, "r²SCAN+rVV10": 1.54, "rev-vdW-DF2": 1.46}, "charge_with_the_Fermi_level_at_mid_gap": {"HSE06": "+1", "screened hybrid": "+1", "r²SCAN+rVV10": "+1", "rev-vdW-DF2": "+1"}, "charges_stable_within_the_gap": {"HSE06": [1, -1], "screened hybrid": [1, -1]}, "charge_transition_levels": [{"transition": "(+1/0)", "caution": "Some of these results are doubtful; see the notes after them.", "from_the_vacuum_eV": {"HSE06": -3.68, "screened hybrid": -3.75, "r²SCAN+rVV10": -3.77, "rev-vdW-DF2": -3.86, "r²SCAN+rVV10 with spin–orbit coupling": -3.77}, "above_the_valence_band_eV": {"HSE06": 1.44, "screened hybrid": 1.76, "r²SCAN+rVV10": 1.22, "rev-vdW-DF2": 0.85, "r²SCAN+rVV10 with spin–orbit coupling": 1.2}, "below_the_conduction_band_eV": {"HSE06": 0.47, "screened hybrid": 0.89, "r²SCAN+rVV10": 0.39, "rev-vdW-DF2": 0.34, "r²SCAN+rVV10 with spin–orbit coupling": 0.37}, "notes_on_the_results": {"caution": ["In rev-vdW-DF2 a carrier spreads over the cell, unlike in HSE06. In HSE06 the charge 0 is never the lowest (negative U)."]}}, {"transition": "(0/-1)", "caution": "Some of these results are doubtful; see the notes after them.", "from_the_vacuum_eV": {"HSE06": -3.91, "screened hybrid": -3.91, "r²SCAN+rVV10": -3.87, "rev-vdW-DF2": -3.62, "r²SCAN+rVV10 with spin–orbit coupling": -3.87}, "above_the_valence_band_eV": {"HSE06": 1.2, "screened hybrid": 1.6, "r²SCAN+rVV10": 1.12, "rev-vdW-DF2": 1.1, "r²SCAN+rVV10 with spin–orbit coupling": 1.1}, "below_the_conduction_band_eV": {"HSE06": 0.7, "screened hybrid": 1.05, "r²SCAN+rVV10": 0.49, "rev-vdW-DF2": 0.09, "r²SCAN+rVV10 with spin–orbit coupling": 0.47}, "notes_on_the_results": {"caution": ["In rev-vdW-DF2 a carrier spreads over the cell, unlike in HSE06. In HSE06 the charge 0 is never the lowest (negative U)."]}}, {"transition": "(+1/-1)", "from_the_vacuum_eV": {"HSE06": -3.79, "screened hybrid": -3.83, "r²SCAN+rVV10": -3.82, "rev-vdW-DF2": -3.74, "r²SCAN+rVV10 with spin–orbit coupling": -3.82}, "above_the_valence_band_eV": {"HSE06": 1.32, "screened hybrid": 1.68, "r²SCAN+rVV10": 1.17, "rev-vdW-DF2": 0.97, "r²SCAN+rVV10 with spin–orbit coupling": 1.15}, "below_the_conduction_band_eV": {"HSE06": 0.59, "screened hybrid": 0.97, "r²SCAN+rVV10": 0.44, "rev-vdW-DF2": 0.22, "r²SCAN+rVV10 with spin–orbit coupling": 0.42}}], "agreement_of_the_methods": "HSE06, r²SCAN+rVV10 and rev-vdW-DF2 all put the formation energy from the elements within 0.15 eV of zero. HSE06, screened hybrid, r²SCAN+rVV10 and rev-vdW-DF2 agree on its charge at mid-gap. From the vacuum, the 4 functionals' (+1/0) levels span 0.18 eV, or 9% of HSE06's gap. From the vacuum, the 4 functionals' (0/-1) levels span 0.29 eV, or 15% of HSE06's gap. From the vacuum, the 4 functionals' (+1/-1) levels span 0.09 eV, or 5% of HSE06's gap.", "states": [{"charge": 1, "method": "HSE06", "net_spin_μB": 0, "structure": "One Li lies 1.27 Å beyond the sheet's outer plane of atoms, in a hollow, with 2 Se at 2.54 Å and 1 Ge at 2.58 Å.", "Bader_charges_e": ["Li +0.89"], "one_electron_levels_in_the_gap_eV": {"HSE06": [], "r²SCAN+rVV10 with spin–orbit coupling": []}, "charge_correction_eV": 0.65, "nearest_atoms": ["Li 0.00 0.00 2.58", "Se 1.87 1.04 1.21", "Se -1.87 1.04 1.21", "Ge 0.00 -2.20 1.25", "Ge 0.00 2.87 1.19"], "next_states_found": [{"higher_by_eV": {"HSE06": 0.15}, "net_spin_μB": 0, "structure": "One Li lies 1.43 Å beyond the sheet's outer plane of atoms, with 1 Se at 2.45 Å and 2 Ge at 2.72 Å."}]}, {"charge": 0, "method": "HSE06", "net_spin_μB": 1, "structure": "One Li lies 1.14 Å beyond the sheet's outer plane of atoms, with 2 Se at 2.41 and 2.47 Å and 1 Ge at 2.67 Å. Of the host's atoms, these have drawn apart: Ge–Se from 2.57 to 3.68 Å. The sheet bends by 0.3 Å across the cell.", "largest_moments_μB": ["Ge 0.40", "Ge 0.16", "Se 0.08", "Se 0.05"], "Bader_charges_e": ["Li +0.88"], "one_electron_levels_in_the_gap_eV": {"HSE06": ["0.55: up, filled, 64% on Ge, 33% on Se", "1.49: down, empty, 67% on Ge, 30% on Se"], "r²SCAN+rVV10 with spin–orbit coupling": ["0.55: filled", "1.22: empty"]}, "nearest_atoms": ["Li 0.00 0.00 2.56", "Se -2.05 0.48 1.39", "Se 2.10 0.43 1.33", "Ge 0.03 -2.35 1.28", "Ge 0.86 2.72 1.66"], "next_states_found": [{"higher_by_eV": {"HSE06": 0.15}, "net_spin_μB": 1, "structure": "One Li lies 1.34 Å beyond the sheet's outer plane of atoms, in a hollow, with 2 Se at 2.54 Å and 1 Ge at 2.57 Å."}]}, {"charge": -1, "method": "HSE06", "net_spin_μB": 0, "structure": "One Li lies 1.05 Å beyond the sheet's outer plane of atoms, with 2 Se at 2.39 and 2.45 Å and 2 Ge at 2.68 and 2.89 Å. Of the host's atoms, these have drawn together: Ge–Ge from 3.80 to 2.53 Å. Of the host's atoms, these have drawn apart: Ge–Se from 2.57 to 3.44 Å and Ge–Se from 2.57 to 3.93 Å. The sheet bends by 0.5 Å across the cell.", "Bader_charges_e": ["Li +0.88"], "one_electron_levels_in_the_gap_eV": {"HSE06": ["0.42: filled, 69% on Ge, 27% on Se"], "r²SCAN+rVV10 with spin–orbit coupling": ["0.49 (×2): filled"]}, "charge_correction_eV": 0.51, "nearest_atoms": ["Li 0.00 0.00 2.66", "Se -2.10 0.03 1.53", "Se 2.24 0.06 1.66", "Ge 0.99 2.40 2.01", "Ge 0.09 -2.62 1.44"], "next_states_found": [{"higher_by_eV": {"HSE06": 0.04}, "net_spin_μB": 0, "structure": "One Ge lies 0.24 Å outwards and 1.05 Å sideways from a site of Ge, with 1 Ge at 2.51 Å, 1 Li at 2.51 Å and 2 Se at 2.56 and 2.60 Å. From it, that site's other neighbours are 1 Se at 3.81 Å. One Li lies 0.56 Å beyond the sheet's outer plane of atoms, in a hollow, with 2 Ge at 2.51 and 2.74 Å and 2 Se at 2.56 and 2.63 Å. Of the host's atoms, these have drawn apart: Ge–Se from 2.57 to 3.27 Å. The sheet bends by 0.4 Å across the cell."}]}], "lowest_neutral_shapes_of_the_search": [{"method": "r²SCAN+rVV10, roughly, in the small cell", "above_the_lowest_eV": 0.0, "net_spin_μB": 1, "structure": "One Li lies 1.19 Å beyond the sheet's outer plane of atoms, with 2 Se at 2.42 and 2.48 Å and 1 Ge at 2.66 Å. Of the host's atoms, these have drawn apart: Ge–Se from 2.56 to 3.46 Å."}, {"method": "r²SCAN+rVV10, roughly, in the small cell", "above_the_lowest_eV": 0.01, "net_spin_μB": 1, "structure": "One Li lies 1.40 Å beyond the sheet's outer plane of atoms, in a hollow, with 2 Se at 2.56 Å and 1 Ge at 2.58 Å."}, {"method": "r²SCAN+rVV10, roughly, in the small cell", "above_the_lowest_eV": 0.03, "net_spin_μB": 1, "structure": "One Li lies 1.23 Å beyond the sheet's outer plane of atoms, in a hollow, with 2 Se at 2.48 and 2.53 Å and 1 Ge at 2.55 Å. Of the host's atoms, these have drawn apart: Ge–Se from 2.56 to 3.03 Å."}, {"method": "r²SCAN+rVV10, roughly, in the small cell", "above_the_lowest_eV": 0.03, "net_spin_μB": 1, "structure": "One Li lies 0.98 Å beyond the sheet's outer plane of atoms, in a hollow, with 2 Se at 2.59 and 2.64 Å and 2 Ge at 2.60 and 2.64 Å. Of the host's atoms, these have drawn apart: Ge–Se from 2.56 to 3.42 Å."}], "run_times": ["r²SCAN+rVV10 single point in our DFT code (48 atoms): 20 s on 4 vCPUs (AMD EPYC).", "r²SCAN+rVV10 rough relaxations of the search, up to eight in turn, in our DFT code, 17 runs (49 atoms): 236 to 17,743 s each on 4 vCPUs (AMD EPYC 9755).", "relaxations with a learned potential, and not DFT (49 atoms): 5 s on one shared H100.", "r²SCAN+rVV10 single point in our DFT code, 5 runs (100 to 101 atoms): 39 to 312 s each on 16 vCPUs (AMD EPYC, AMD EPYC 9755, Intel Xeon 6975P-C).", "r²SCAN+rVV10 relaxation in our DFT code, 10 runs (101 atoms): 164 to 787 s each on 16 vCPUs (AMD EPYC 9755).", "HSE06 single point in our DFT code (100 atoms): 10 s on one H200.", "HSE06 relaxation in our DFT code, 10 runs (101 atoms): 12 to 28 s each on one H100.", "HSE06 search for a lower electronic state in our DFT code, 4 runs (101 atoms): 31 to 39 s each on one H100.", "r²SCAN+rVV10 search for a lower electronic state in our DFT code, 5 runs (101 atoms): 273 to 588 s each on 16 vCPUs (AMD EPYC 9755, Intel Xeon 6975P-C).", "screened hybrid single point in our DFT code (100 atoms): 30 s on one H200.", "screened hybrid single point with a search for a lower electronic state in our DFT code, 3 runs (101 atoms): 40 to 97 s each on one H100.", "rev-vdW-DF2 single point in our DFT code (100 atoms): 35 s on 16 vCPUs (AMD EPYC).", "rev-vdW-DF2 relaxation with a search for a lower electronic state in our DFT code, 3 runs (101 atoms): 100 to 673 s each on 16 vCPUs (Intel Xeon 6975P-C, Intel Xeon Platinum 8259CL).", "r²SCAN+rVV10 spin–orbit single point in our DFT code (100 atoms): 13 s on one H200.", "r²SCAN+rVV10 spin–orbit single point with a search for a lower electronic state in our DFT code, 3 runs (101 atoms): 13 to 33 s each on one H100."]}